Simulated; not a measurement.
{"material": "amorphous Si₅₇B₄₃ oxynitride with 17% N", "nominal_atomic_percent": {"B": 16.26, "N": 10.57, "O": 51.62, "Si": 21.55}, "how_its_cells_were_made": "The learned potential PET-MAD-S 1.6 cooled 6 melts of about 100 atoms (starting temperature 4000 to 4400 K) at 110 to 120 K/ps, with its pressure corrected to DFT's, to 45% of their starting temperature, and then to 300 K in a few ps. VASP, in r²SCAN+rVV10 without spin, then relaxed each glass's atoms and volume at 0 K. Springs kept the hot anions from pairing. So fast a quench leaves more disorder than a real glass has, and the composition may really crystallise or unmix.", "cell": "Number 5 of 6. One cell's values scatter about the glass's.", "atoms_in_the_cell": {"B": 15, "N": 11, "O": 50, "Si": 22}, "structure": {"method": "A learned potential's quench, last relaxed in r²SCAN+rVV10 by our DFT code.", "cubic_cell_side_angstrom": 10.675, "positions_angstrom": {"B": [[4.75, 3.36, 9.43], [3.45, 6.8, 7.04], [4.97, 7.02, 0.63], [7.15, 2.65, 9.08], [9.54, 2.0, 8.37], [7.81, 8.55, 7.6], [9.52, 2.45, 2.27], [5.14, 0.5, 0.98], [2.64, 3.54, 8.09], [9.25, 4.7, 5.72], [3.35, 10.6, 7.52], [1.91, 10.43, 9.42], [8.61, 7.11, 9.37], [10.11, 9.18, 4.94], [4.67, 2.76, 1.17]], "N": [[7.17, 9.65, 8.26], [8.74, 9.57, 4.61], [0.53, 9.79, 4.09], [7.86, 4.48, 0.52], [6.17, 3.71, 9.23], [8.98, 7.88, 8.19], [8.64, 2.9, 9.15], [9.86, 1.27, 3.0], [6.79, 1.28, 8.95], [2.14, 3.4, 6.72], [5.76, 9.56, 4.66]], "O": [[3.48, 7.36, 8.27], [10.51, 2.48, 7.56], [10.44, 8.23, 5.89], [10.56, 8.02, 2.12], [4.15, 3.14, 2.37], [5.92, 10.07, 0.8], [3.09, 7.54, 5.95], [2.16, 0.23, 8.16], [8.57, 3.43, 2.94], [6.53, 5.21, 2.81], [7.58, 6.21, 9.19], [9.27, 5.94, 6.19], [1.72, 6.56, 10.13], [7.4, 8.1, 6.4], [5.45, 5.9, 10.64], [1.77, 1.16, 2.55], [4.26, 3.64, 5.0], [4.51, 6.47, 4.0], [10.36, 3.93, 5.46], [1.56, 0.58, 10.48], [3.46, 10.51, 6.18], [7.52, 0.3, 2.58], [2.3, 5.34, 4.75], [8.19, 1.54, 4.93], [3.8, 0.39, 0.98], [4.32, 1.13, 4.16], [8.0, 4.18, 5.41], [8.98, 6.08, 2.32], [4.45, 10.43, 8.36], [3.92, 3.09, 8.37], [10.37, 4.83, 10.03], [2.09, 7.57, 3.47], [8.42, 10.48, 0.07], [7.99, 8.53, 1.71], [5.79, 0.88, 6.45], [3.96, 7.76, 0.13], [5.51, 7.39, 1.82], [1.95, 9.44, 1.74], [0.88, 1.66, 5.09], [7.08, 7.37, 4.01], [9.41, 0.64, 8.47], [9.25, 7.26, 10.57], [9.89, 2.84, 1.03], [0.49, 6.31, 7.87], [5.65, 1.77, 1.11], [3.79, 5.47, 6.89], [2.01, 9.09, 9.65], [6.29, 2.8, 3.8], [4.22, 3.33, 0.02], [1.94, 4.25, 9.0]], "Si": [[0.69, 0.81, 3.72], [4.69, 2.65, 3.83], [2.8, 7.7, 9.69], [8.56, 0.4, 3.81], [4.87, 0.08, 5.31], [7.71, 2.97, 4.42], [8.05, 0.11, 9.21], [9.99, 7.13, 7.03], [0.93, 5.49, 9.22], [7.94, 4.87, 2.14], [0.63, 2.83, 6.2], [1.12, 8.7, 2.89], [9.2, 7.48, 1.5], [6.72, 5.12, 10.05], [3.01, 6.79, 4.5], [3.13, 4.43, 5.8], [7.13, 8.74, 4.93], [5.95, 0.21, 7.91], [7.46, 9.99, 1.3], [5.89, 6.68, 3.21], [2.24, 0.26, 1.27], [9.25, 3.77, 10.48]]}}, "density": {"method": "The volume that VASP's r²SCAN+rVV10 gave after the learned potential's quench.", "known_error": "It was 4% from the measured density (root mean square) in 45 oxide glasses and dense films.", "g_per_cm3": 2.37}, "thermal_conductivity": {"method": "Calculated by the harmonic theory of Allen and Feldman, in r²SCAN+rVV10 without spin, by our plane-wave PAW DFT code. That relaxed the cell's atoms again at its volume, to 0.003 eV/Å, and found its force constants by perturbation theory, at 500 eV and Γ. They were interpolated to 4×4×4 wavevectors, with the long-ranged forces of the Born charges. A mode's diffusivity sums its couplings to the others by the heat flux, and we gave that sum's delta function a Gaussian's standard deviation of 1.9 meV, which is four spacings of the lower half of the modes. The modes have Bose–Einstein statistics, and the structure is frozen at every temperature. Anharmonicity, the long free paths of sound waves, any electrons' heat and a film's interfaces are left out.", "known_error": "It usually reads low, and it failed its check on films. For about 55 bulk oxide glasses at room temperature, it gave a median 0.8 of the measured value, and 0.65 to 1.1 for eight in ten. About a quarter of those were measured as diffusivities, which we multiplied by our own heat capacities. For 19 oxide and nitride films the median was 0.8 too, but that range was 0.5 to 1.6, and it predicted the changes between one laboratory's films no better than assuming none. In–Zn and In–Ga–Zn oxides read 0.45 to 0.75, and no oxide of Hf or Zr could be checked. Other temperatures are nearly unchecked, and the cold values can be much lower still, as Si₃N₄'s was at 100 K.", "at_300_k_w_per_m_k": 0.92, "along_x_y_and_z_at_300_k_w_per_m_k": [0.868, 0.851, 1.04], "by_temperature_w_per_m_k": {"100 K": 0.43, "150 K": 0.611, "200 K": 0.743, "250 K": 0.843, "300 K": 0.92, "400 K": 1.03, "500 K": 1.1, "600 K": 1.16}}, "dielectric_response": {"method": "Perturbation theory in r²SCAN+rVV10 by our DFT code, on a shifted 2×2×2 mesh, with the ions' part from the harmonic modes at Γ. One soft mode can dominate that part in a cell.", "known_error": "These weren't themselves checked against measurements. In 356 oxide cells both constants were a median 2% above those of a method in VASP, whose static constant erred by about 25% against measured oxides. That one was 1.6 to 1.8 times too high for five of nine films with much La or Zr, and only 0.4 to 0.6 of the four highest measured constants, those of Nb₂O₅, SrTa₂O₆, LaLuO₃ and a bismuth borate.", "electronic_dielectric_constant": 2.51, "static_dielectric_constant": 4.51, "mean_born_charges_e": {"B": 2.22, "N": -1.98, "O": -1.67, "Si": 3.28}}, "run_times": ["r²SCAN+rVV10 relaxation, perturbation theory with a field and Allen–Feldman sums in our DFT code (98 atoms): 334 s on 16 vCPUs (AMD EPYC)."]}